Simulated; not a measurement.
{"formula": "AgCrHfS4", "space_group": "P2/m", "property": "relaxed structure and formation energy", "method": {"name": "r²SCAN", "program": "dft", "known_error": "On compounds other than oxides and halides in our tests, it missed measured formation enthalpies by 0.06 eV per atom and volumes by 1.6% on average. Its competing phases and elements may have used any of our builds. Put on one zero, their energies agreed within 0.13 meV per atom in nine of ten, but about one magnetic run in fifty ended in another state."}, "notes": ["A learned potential took the relaxation's first steps, and DFT finished it. No distortion of lower symmetry was looked for, except any that an order of spins or orbitals brings, so the crystal may be unstable against one.", "The values with spin–orbit coupling rest on a further run, with no atom moved and the spins started along c. All the others leave it out.", "The hull is built from a list of measured and predicted phases of these elements, in the same method. Most of those were relaxed by a learned potential and then loosely by DFT, which in a few left the potential's cell as it was.", "In our tests the cohesive energies of 22 transition metals missed by 0.4 eV per atom on average, and a compound carries its elements' errors in proportion.", "A label such as S1 counts that element's sites, in the structure's order.", "The relaxed crystal is itself among the listed phases, one from the Materials Project.", "Its gap is called direct or indirect in the zone of the magnetic cell, which is twice as large as the crystal's primitive cell and folds its bands.", "r²SCAN can choose the wrong magnetic order, or give one to a crystal that really has none."], "caution": "Some of these results are doubtful; see the notes after them.", "structure": {"cell": {"a": 6.148, "b": 3.594, "c": 6.464, "beta": 90.88}, "sites": [["Ag", "1a", 0, 0, 0], ["Cr", "1c", 0, 0, 0.5], ["Hf", "1h", 0.5, 0.5, 0.5], ["S", "2m", 0.3226, 0, 0.2795], ["S", "2n", 0.1581, 0.5, 0.7131]], "relaxed_in": "r²SCAN", "before_relaxation": {"source": "a calculated one from the Materials Project", "space_group": "P2/m", "cell": {"a": 6.11, "b": 3.599, "c": 6.555, "beta": 91.53}, "sites": [["Ag", "1a", 0, 0, 0], ["Cr", "1c", 0, 0, 0.5], ["Hf", "1h", 0.5, 0.5, 0.5], ["S", "2m", 0.3201, 0, 0.2816], ["S", "2n", 0.1588, 0.5, 0.7108]]}}, "values": {"formation_energy_eV_per_atom": -1.175, "energy_above_hull_meV_per_atom": 24, "cohesive_energy_eV_per_atom": 4.68, "band_gap_eV": 1.15, "gap_is_direct": true, "least_direct_gap_eV": 1.15, "density_g_per_cm3": 5.43, "volume_Å3_per_atom": 20.4, "magnetic_order": "antiferromagnetic", "kind_of_order_is_decided_in_this_method": true, "net_moment_μB_per_formula_unit": 0.0, "formation_energy_with_spin_orbit_eV_per_atom": -1.173, "band_gap_with_spin_orbit_eV": 1.14, "dimensions_of_bonding": 3, "is_polar": false, "nearest_neighbours_Å": {"Cr–S": 2.46, "Hf–S": 2.53, "Ag–S": 2.66}, "neighbours": {"Ag": "6 S (2 at 2.66 and 4 at 2.77 Å) [AgS₆ octahedron, angles 79 to 101°]", "Cr": "6 S at 2.46 Å [CrS₆ octahedron, angles 86 to 94°]", "Hf": "6 S at 2.53 Å [HfS₆ octahedron]", "S1": "1 Cr at 2.46 Å, 2 Hf at 2.53 Å and 1 Ag at 2.66 Å", "S2": "2 Cr at 2.46 Å, 1 Hf at 2.53 Å and 2 Ag at 2.77 Å"}, "shortest_distances_of_other_pairs_Å": {"Ag–Cr": 3.23, "Cr–Hf": 3.56, "Ag–Ag": 3.59, "Cr–Cr": 3.59, "Hf–Hf": 3.59}, "lowest_mixture_of_other_formulas": [{"formula": "AgCrS2", "space_group": "R-3m", "share_of_atoms": 0.571, "formation_energy_eV_per_atom": -0.744, "structure_is_by_analogy": true}, {"formula": "HfS2", "space_group": "P-3m1", "share_of_atoms": 0.429, "formation_energy_eV_per_atom": -1.804, "structure_is_from": "the Materials Project"}], "energy_above_that_mixture_meV_per_atom": 24}, "notes_on_the_results": {"notes": ["Through its 6 S, Ag shares faces with 2 Cr, edges with 2 Ag, and corners with 4 Cr and 8 Hf. Through its 6 S, Cr shares faces with 2 Ag, edges with 2 Cr and 4 Hf, and corners with 4 Ag. Through its 6 S, Hf shares edges with 4 Cr and 2 Hf, and corners with 8 Ag.", "The formation energy is relative to fcc Ag, antiferromagnetic bcc Cr, hcp Hf and orthorhombic S₈.", "Another structure of this formula, one from the Materials Project in space group Imma, lies 20 meV per atom below the crystal. That structure has a formation energy of −1.195 eV per atom and 20.4 Å³ per atom, and is listed with 14 atoms in its primitive cell. On its own mesh of k-points, that structure's gap is 1.1 eV in r²SCAN (a full calculation may find another magnetic order, and a gap that differs by about 1 eV).", "The AgCrS₂ in the mixture lies 14 meV per atom below a measured form, which is in space group R3m (COD 1534298).", "Without a U, the gap in r²SCAN of a compound with moments on an open d shell can be several times too narrow."]}, "run_times": {"relaxation_and_ground_state": ["The learned potential PET-OMat, first guess at the structure, which DFT may not use (7 atoms): 8 s on 4 vCPUs (Intel Xeon).", "r²SCAN single point, 14 runs: from 6 s (7 atoms, 80 k-points, light settings) to 19 s (7 atoms, 252 k-points, spin-polarised) on 4 vCPUs (AMD EPYC), summing to 3.1 min.", "r²SCAN single point, 3 runs (spin-polarised): from 11 s (7 atoms, 384 k-points) to 15 s (28 atoms, 24 k-points, light settings) on 16 vCPUs (AMD EPYC), summing to 40 s.", "r²SCAN relaxation (7 atoms, 128 k-points, spin-polarised, 6 steps): 10 s on 16 vCPUs (AMD EPYC).", "r²SCAN single point with band energies, 2 runs (14 atoms, 126 k-points, spin-polarised): 14 s (bands at 6 k-points) and 27 s (bands at 66 k-points) on 16 vCPUs (AMD EPYC).", "r²SCAN single point with band energies (14 atoms, 24 k-points, bands at 11 k-points, spin-polarised): 19 s on 4 vCPUs (AMD EPYC).", "r²SCAN+SOC single point with band energies (14 atoms, 24 k-points, bands at 11 k-points): 15 s on 16 vCPUs (AMD EPYC).", "Together these used 42 vCPU-minutes."]}}